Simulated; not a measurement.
{"formula": "YZnAl", "space_group": "P6_3/mmc", "property": "relaxed structure and formation energy", "method": {"name": "r²SCAN", "program": "dft", "known_error": "On alloys and other crystals with few anions or none in our tests, it missed measured formation enthalpies by 0.05 eV per atom and volumes by 1.5% on average."}, "notes": ["A learned potential took the relaxation's first steps, and DFT finished it. No distortion of lower symmetry was looked for, except any that an order of spins or orbitals brings, so the crystal may be unstable against one.", "The hull is built from a list of measured and predicted phases of these elements, in the same method. Most of those were relaxed by a learned potential and then loosely by DFT, which in a few left the potential's cell as it was.", "In our tests the cohesive energies of 22 transition metals missed by 0.4 eV per atom on average, and a compound carries its elements' errors in proportion.", "The states at the Fermi level are averaged over about 0.1 eV.", "The formation energy is relative to hcp Y (ferromagnetic in r²SCAN, unlike the real metal; the moments lower it by about 40 meV per atom), hcp Zn and fcc Al.", "A real form can lie above another if it is made at high pressure or temperature. DFT can also misrank two forms, as r²SCAN puts rutile above anatase, and hcp Co above bcc."], "values": {"formation_energy_eV_per_atom": -0.511, "energy_above_hull_meV_per_atom": 9, "cohesive_energy_eV_per_atom": 3.57, "band_gap_eV": 0.0, "states_at_fermi_level_per_eV_per_atom": 0.57, "unenhanced_sommerfeld_coefficient_mJ_per_K2_per_mol_of_atoms": 1.33, "density_g_per_cm3": 4.86, "volume_Å3_per_atom": 20.66, "magnetic_order": "none", "dimensions_of_bonding": 3, "is_polar": false, "nearest_neighbours_Å": {"Zn–Al": 2.56, "Y–Zn": 3.14}, "neighbours": {"Y": "6 Zn at 3.14 Å, 6 Al at 3.14 Å and 2 Y at 3.64 Å", "Zn": "3 Al at 2.56 Å and 6 Y at 3.14 Å", "Al": "3 Zn at 2.56 Å and 6 Y at 3.14 Å"}, "lowest_mixture_of_other_formulas": [{"formula": "Y2Zn3Al", "space_group": "Cm", "share_of_atoms": 0.667, "formation_energy_eV_per_atom": -0.487, "structure_is_by_analogy": true}, {"formula": "YAl2", "space_group": "Fd-3m", "share_of_atoms": 0.333, "formation_energy_eV_per_atom": -0.581, "structure_is_from": "the Materials Project"}], "energy_above_that_mixture_meV_per_atom": 8}, "structure": {"cell": {"a": 4.435, "c": 7.279}, "sites": [["Y", "2a", 0, 0, 0], ["Zn", "2c", "1/3", "2/3", 0.25], ["Al", "2d", "1/3", "2/3", 0.75]], "relaxed_in": "r²SCAN", "before_relaxation": {"source": "a calculated one from the Materials Project", "space_group": "P6_3/mmc", "cell": {"a": 4.444, "c": 7.238}, "sites": [["Y", "2a", 0, 0, 0], ["Zn", "2c", "1/3", "2/3", 0.25], ["Al", "2d", "1/3", "2/3", 0.75]]}}, "notes_on_the_results": {"notes": ["The crystal lies 9 meV per atom above another structure of this formula, one built by analogy with a form of HoRhAl, in space group Pnma. That structure has a formation energy of −0.520 eV per atom and 20.4 Å³ per atom, and is listed with 12 atoms in its primitive cell. On its own mesh of k-points, that structure's gap is zero in r²SCAN (a full calculation may find another magnetic order).", "The relaxed crystal is itself among the listed phases, one from the Materials Project, and the Materials Project or the COD lists a sample in its space group.", "No lower state came from starting with parallel or opposed spins."]}, "run_times": {"relaxation_and_ground_state": ["r²SCAN single point, 12 runs: from 3 s (6 atoms, 320 k-points, light settings) to 37 s (12 atoms, 160 k-points, spin-polarised, light settings) on 4 vCPUs (AMD EPYC), summing to 3.1 min.", "r²SCAN single point (12 atoms, 256 k-points, spin-polarised, light settings): 16 s on 16 vCPUs (AMD EPYC).", "r²SCAN relaxation, 2 runs (6 atoms, 405 k-points, spin-polarised, 4 steps): 9 to 11 s each on 16 vCPUs (AMD EPYC).", "r²SCAN single point with band energies (6 atoms, 486 k-points, bands at 155 k-points): 10 s on 4 vCPUs (AMD EPYC).", "Together these used 23 vCPU-minutes."]}}